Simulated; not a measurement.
{"formula": "SrP5", "space_group": "Pnma", "property": "band gap", "method": {"name": "HSE06, without phonons or spin–orbit coupling", "program": "dft", "known_error": "In our tests HSE06 closed several narrow gaps, of up to 0.3 eV, and an optical one of 0.75 eV. A zero can also be false where the real crystal has a lower symmetry."}, "caution": "The crystal's structure or ground state is in some doubt; see the notes after the results.", "values": {"band_gap_eV": 0.0}, "structure": {"cell": {"a": 12.58, "b": 6.474, "c": 6.372}, "sites": [["Sr", "4c", 0.0916, 0.25, 0.0638], ["P", "4c", 0.1925, 0.25, 0.5153], ["P", "4c", 0.3361, 0.25, 0.9749], ["P", "4c", 0.3592, 0.25, 0.6343], ["P", "8d", 0.0718, 0.007, 0.6098]], "relaxed_in": "r²SCAN", "starting_structure": "a calculated one from the Open Quantum Materials Database"}, "ground_state": {"method": "r²SCAN", "program": "dft", "energy_above_hull_meV_per_atom": 104, "band_gap_eV": 0.0, "magnetic_order": "none"}, "notes_on_the_results": {"notes": ["The valence and conduction bands overlap, by at least 0.24 eV.", "The remaining notes are on the crystal's structure and ground state.", "Another structure of this formula, one built by analogy with a form of YbP₅, in space group P2_1, lies 48 meV per atom below the crystal."]}, "run_times": {"this_property": ["HSE06 single point with band energies (24 atoms, 54 k-points, bands at 8 k-points): 76 s on 32 vCPUs (Intel Xeon)."]}}